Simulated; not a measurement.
{"material": "amorphous Zr₆₃Si₂₉Hf₈ oxide", "nominal_atomic_percent": {"Hf": 2.67, "O": 66.67, "Si": 9.67, "Zr": 21.0}, "how_its_cells_were_made": "The learned potential PET-MAD-S 1.6 cooled 6 melts of about 100 atoms (starting temperature 3900 to 4500 K) at 85 to 98 K/ps, with its pressure corrected to DFT's, to 45% of their starting temperature, and then to 300 K in a few ps. VASP, in r²SCAN+rVV10 without spin, then relaxed each glass's atoms and volume at 0 K. Springs kept the hot anions from pairing. So fast a quench leaves more disorder than a real glass has, and the composition may really crystallise or unmix.", "cell": "Number 6 of 6. One cell's values scatter about the glass's.", "atoms_in_the_cell": {"Hf": 3, "O": 66, "Si": 9, "Zr": 21}, "structure": {"method": "A learned potential's quench, last relaxed in r²SCAN+rVV10 by our DFT code.", "cubic_cell_side_angstrom": 10.724, "positions_angstrom": {"Hf": [[4.69, 9.81, 3.59], [1.28, 4.04, 1.35], [3.08, 9.62, 0.53]], "O": [[0.74, 2.14, 2.06], [9.32, 9.47, 2.17], [4.56, 6.26, 2.16], [5.05, 9.16, 0.29], [10.34, 9.93, 8.45], [7.78, 7.88, 5.75], [10.12, 4.78, 7.89], [10.48, 8.92, 5.29], [5.84, 5.81, 4.51], [7.59, 8.55, 0.21], [8.29, 5.66, 10.11], [1.37, 4.23, 4.02], [7.05, 6.19, 7.76], [9.03, 10.6, 10.54], [3.57, 2.6, 4.47], [0.7, 7.95, 2.56], [2.12, 5.71, 2.16], [3.04, 3.31, 2.1], [1.7, 0.52, 7.33], [7.51, 6.27, 1.94], [7.61, 2.17, 4.75], [0.84, 10.49, 3.29], [1.55, 4.98, 10.27], [2.42, 8.79, 6.43], [2.85, 7.49, 0.63], [9.01, 1.34, 1.86], [1.84, 2.42, 10.59], [7.42, 10.53, 6.46], [6.85, 0.18, 1.37], [6.41, 4.04, 9.03], [10.7, 7.43, 10.38], [6.57, 1.37, 9.44], [3.41, 8.67, 2.49], [9.92, 3.52, 5.25], [2.81, 6.8, 4.08], [7.65, 9.04, 8.44], [10.14, 3.44, 0.14], [1.15, 1.71, 4.8], [4.32, 0.94, 6.88], [7.14, 3.16, 0.68], [9.32, 6.33, 4.28], [4.64, 2.72, 10.57], [2.51, 8.88, 9.3], [5.2, 9.53, 8.39], [3.07, 10.65, 4.48], [1.44, 3.45, 6.61], [0.92, 10.1, 0.83], [6.23, 8.4, 3.04], [10.71, 1.85, 8.85], [5.79, 0.77, 3.78], [3.4, 0.51, 9.74], [7.83, 4.71, 5.72], [3.77, 4.81, 5.81], [2.1, 6.0, 7.99], [5.56, 3.51, 2.97], [0.7, 6.25, 5.73], [9.64, 7.61, 7.75], [5.59, 3.08, 6.44], [10.38, 5.18, 2.04], [3.05, 2.98, 8.52], [4.74, 6.98, 6.83], [3.64, 0.35, 1.9], [5.24, 9.49, 5.52], [8.27, 3.81, 3.08], [5.76, 6.39, 10.1], [10.12, 0.55, 6.4]], "Si": [[8.41, 3.57, 4.69], [6.21, 2.8, 10.09], [0.26, 9.45, 2.22], [6.91, 5.6, 9.29], [0.77, 3.23, 5.14], [3.29, 2.13, 9.9], [8.44, 10.6, 1.38], [3.1, 7.04, 2.3], [0.15, 0.62, 7.84]], "Zr": [[6.5, 10.11, 9.91], [7.37, 6.91, 3.89], [0.55, 6.25, 3.65], [8.68, 4.7, 1.14], [2.46, 1.5, 3.07], [10.56, 1.5, 0.37], [6.09, 1.03, 5.79], [3.5, 2.76, 6.48], [6.17, 8.42, 6.98], [2.72, 6.72, 6.2], [3.93, 4.5, 3.5], [0.92, 3.87, 8.67], [5.98, 7.44, 1.08], [6.89, 2.16, 2.63], [1.76, 6.97, 9.73], [1.19, 10.31, 5.29], [3.31, 10.02, 7.82], [5.82, 5.1, 6.37], [9.27, 8.53, 9.68], [9.52, 6.07, 6.51], [9.13, 9.4, 6.64]]}}, "density": {"method": "The volume that VASP's r²SCAN+rVV10 gave after the learned potential's quench.", "known_error": "It was 4% from the measured density (root mean square) in 45 oxide glasses and dense films.", "g_per_cm3": 5.06}, "thermal_conductivity": {"method": "Calculated by the harmonic theory of Allen and Feldman, in r²SCAN+rVV10 without spin, by our plane-wave PAW DFT code. That relaxed the cell's atoms again at its volume, to 0.003 eV/Å, and found its force constants by perturbation theory, at 500 eV and Γ. They were interpolated to 4×4×4 wavevectors, with the long-ranged forces of the Born charges. A mode's diffusivity sums its couplings to the others by the heat flux, and we gave that sum's delta function a Gaussian's standard deviation of 1.2 meV, which is four spacings of the lower half of the modes. The modes have Bose–Einstein statistics, and the structure is frozen at every temperature. Anharmonicity, the long free paths of sound waves, any electrons' heat and a film's interfaces are left out.", "known_error": "It usually reads low, and it failed its check on films. For about 55 bulk oxide glasses at room temperature, it gave a median 0.8 of the measured value, and 0.65 to 1.1 for eight in ten. About a quarter of those were measured as diffusivities, which we multiplied by our own heat capacities. For 19 oxide and nitride films the median was 0.8 too, but that range was 0.5 to 1.6, and it predicted the changes between one laboratory's films no better than assuming none. In–Zn and In–Ga–Zn oxides read 0.45 to 0.75, and no oxide of Hf or Zr could be checked. Other temperatures are nearly unchecked, and the cold values can be much lower still, as Si₃N₄'s was at 100 K.", "at_300_k_w_per_m_k": 0.906, "along_x_y_and_z_at_300_k_w_per_m_k": [0.903, 0.939, 0.877], "by_temperature_w_per_m_k": {"100 K": 0.438, "150 K": 0.619, "200 K": 0.747, "250 K": 0.84, "300 K": 0.906, "400 K": 0.992, "500 K": 1.04, "600 K": 1.07}}, "dielectric_response": {"method": "Perturbation theory in r²SCAN+rVV10 by our DFT code, on a shifted 2×2×2 mesh, with the ions' part from the harmonic modes at Γ. One soft mode can dominate that part in a cell.", "known_error": "These weren't themselves checked against measurements. In 356 oxide cells both constants were a median 2% above those of a method in VASP, whose static constant erred by about 25% against measured oxides. That one was 1.6 to 1.8 times too high for five of nine films with much La or Zr, and only 0.4 to 0.6 of the four highest measured constants, those of Nb₂O₅, SrTa₂O₆, LaLuO₃ and a bismuth borate.", "electronic_dielectric_constant": 4.02, "static_dielectric_constant": 18.1, "mean_born_charges_e": {"Hf": 5.07, "O": -2.35, "Si": 3.58, "Zr": 5.11}}, "run_times": ["r²SCAN+rVV10 relaxation, perturbation theory with a field and Allen–Feldman sums in our DFT code (99 atoms): 530 s on 16 vCPUs (AMD EPYC)."]}